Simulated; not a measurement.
{"formula": "NaLiSb2S4", "space_group": "C2", "property": "refractive index and optical absorption", "method": {"name": "r²SCAN by independent particles, moved to HSE06's gap, without excitons, local fields, phonons or spin–orbit coupling", "program": "dft", "known_error": "In our tests on 54 crystals with direct gaps over 1.2 eV, it missed the refractive index measured below the gap by 3% on average, while Abbe numbers were about a quarter too high, and absorption near the edge was often only half the measured."}, "notes": ["If p, d or f levels of Sb form a band edge, spin–orbit coupling mixes them, which can brighten a weak or forbidden transition, though not one that parity forbids, and can shrink the spread between polarisations.", "The onsets share the error of HSE06's gap. In our tests on 150 semiconductors to which it gave 1 to 4 eV, HSE06 missed the measured gap by 0.3 eV on average, and was up to about 1 eV too narrow in ionic ones.", "Coordinates of k are in the reciprocal axes of the conventional cell."], "caution": "Some of these results are doubtful; see the notes after them.", "structure": {"cell": {"a": 8.068, "b": 8.262, "c": 6.812, "beta": 125.37}, "sites": [["Na", "2a", 0, 0, 0], ["Li", "2b", 0, 0.242, 0.5], ["Sb", "2a", 0, 0.5354, 0], ["Sb", "2b", 0, 0.7415, 0.5], ["S", "4c", 0.2293, 0.5503, 0.4936], ["S", "4c", 0.2323, 0.7294, 0.0031]], "relaxed_in": "r²SCAN", "starting_structure": "a calculated one from the Open Quantum Materials Database"}, "values": {"refractive_index_at_long_wavelengths": 2.84, "electronic_permittivity": 8.06, "refractive_index_at_589_nm": 3.32, "refractive_index_at_589_nm_by_polarisation": {"along b": 3.13, "nearly perpendicular to the bc plane": 3.24, "at 7° from c": 3.59}, "birefringence_at_long_wavelengths": 0.394, "birefringence_at_589_nm": 0.462, "abbe_number": null, "onset_of_direct_absorption_at_1_per_μm_eV": 1.63, "onset_above_band_gap_eV": 0.37, "onset_of_direct_absorption_at_10_per_μm_eV": 2.32, "direct_absorption_at_589_nm_per_μm": 4.8, "efficiency_of_an_ideal_solar_cell_0.5_μm_thick_by_direct_absorption_percent": 23.2}, "ground_state": {"method": "r²SCAN", "program": "dft", "energy_above_hull_meV_per_atom": 14, "magnetic_order": "none"}, "notes_on_the_results": {"notes": ["Every transition is moved up by 0.32 eV, which makes the least direct gap 1.34 eV, as in HSE06. The band gap in HSE06 is 1.26 eV, and without phonons nothing is absorbed between the two.", "The transition across r²SCAN's least direct gap, at the zone-boundary point k = (0, 1, 0), is forbidden or nearly so: its Kane energy 2|p|²/m is under 0.01 eV. The first transition at that point whose mean Kane energy is 1 eV or more lies 0.75 eV higher.", "Some polarisation reaches 1 per μm at 1.50 eV, and at 2.23 eV all of them do, a spread of 0.73 eV. The first polarisation lies at 20° from a and the last nearly perpendicular to the ab plane, 79° apart.", "Up to 8 eV, the mean ε₂, smoothed by 0.1 eV, has a peak of 14 at 3.6 eV.", "Light of 589 nm lies above the direct gap, so the index there is the real part of a complex one, which we haven't tested and which can change fast with the wavelength. The mean index rises by 0.1111 from 656 to 486 nm, for an Abbe number of 20.9, which doesn't count, since the crystal absorbs at or near those wavelengths.", "Sunlight (AM1.5G) offers 37.1 mA/cm² above the band gap of 1.26 eV, of which a film 500 nm thick on a mirror, with no reflection at its front, absorbs 26.3 by direct transitions. With only the radiative loss of a perfect absorber with that gap, a film's efficiency would be 23.2%.", "Spin–orbit coupling, which is left out, narrows the least direct gap by 0.11 eV, and may move the onsets by as much.", "The remaining notes are on the crystal's structure and ground state.", "Without spin–orbit coupling, a narrow gap in r²SCAN of a compound of Sb, Te, Hg or Tl can be too wide as well as too narrow."]}, "run_times": {"this_property": ["HSE06 single point with band energies (8 atoms, 80 k-points, bands at 3 k-points): 21 s on 16 vCPUs (Intel Xeon).", "r²SCAN single point with independent-particle optics (8 atoms, 100 k-points, 68 bands, k·p interpolation between the k-points): 39 s on 4 vCPUs (Intel Xeon).", "r²SCAN single point with independent-particle optics (8 atoms, 100 k-points, 1 k-point for the optics, 13 empty bands): 17 s on 4 vCPUs (Intel Xeon).", "Together these used 9.3 vCPU-minutes."]}}